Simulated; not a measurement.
{"formula": "Ag3Au4Al2", "space_group": "C2/m", "property": "electric field gradients and quadrupole couplings", "method": {"name": "r²SCAN", "program": "dft", "known_error": "These runs use's own PAW data, which differ from the ground state's."}, "notes": ["The gradients are for atoms at rest. Vzz is the tensor's principal value of largest size. A coupling is the size of eQVzz/h, for the isotope's tabulated quadrupole moment Q (Stone, IAEA, INDC(NDS)-0833, 2021). A site's number counts its element's sites in the structure's order.", "Spin–orbit coupling is left out, which can move the gradients at and beside Au. In our tests it moved some heavy elements' by next to nothing, and Bi's in Bi₂Se₃ by over half."], "caution": "Some of these results are doubtful; see the notes after them.", "structure": {"cell": {"a": 7.861, "b": 4.506, "c": 8.541, "beta": 90.05}, "sites": [["Ag", "2a", 0, 0, 0], ["Ag", "4i", 0.3338, 0, 0.4821], ["Au", "4i", 0.001, 0, 0.3285], ["Au", "4i", 0.3328, 0, 0.1441], ["Al", "4i", 0.3347, 0, 0.8097]], "relaxed_in": "r²SCAN", "starting_structure": "a calculated one from the Alexandria database"}, "values": {"sites": {"Ag1": {"Vzz_1e21_V_per_m2": -3.88, "asymmetry": 0.02}, "Ag2": {"Vzz_1e21_V_per_m2": 3.15, "asymmetry": 0.03}, "Au1": {"Vzz_1e21_V_per_m2": -11.4, "asymmetry": 0.04, "Vzz_axis": "along c (along its bonds to Ag and Au)", "isotope": "197Au", "quadrupole_coupling_size_MHz": 151, "highest_NQR_line_MHz": 75.3}, "Au2": {"Vzz_1e21_V_per_m2": 3.14, "asymmetry": 0.07, "Vzz_axis": "along c (along its bonds to Ag and Al)", "isotope": "197Au", "quadrupole_coupling_size_MHz": 41.6, "highest_NQR_line_MHz": 20.8}, "Al": {"Vzz_1e21_V_per_m2": 1.34, "asymmetry": 0.1, "isotope": "27Al", "quadrupole_coupling_size_MHz": 4.77, "highest_NQR_line_MHz": 1.43}}}, "ground_state": {"method": "r²SCAN", "program": "dft", "energy_above_hull_meV_per_atom": 52, "magnetic_order": "none"}, "notes_on_the_results": {"notes": ["At Au2, a coarser mesh of k-points changes the gradient by 7%.", "By Löwdin's projections in the DFT code, Au1's d orbitals hold 9.73 electrons, and dxy + dx²−y² − (dxz + dyz)/2 − dz² is −0.02, with z along the axis of Vzz; Au2's d orbitals hold 9.66 electrons, and dxy + dx²−y² − (dxz + dyz)/2 − dz² is −0.05, with z along the axis of Vzz. These counts move charge from anions to cations, so they compare only between sites with like neighbours, and to about 0.03 electron. A positive imbalance makes Vzz more positive, but uneven p orbitals, which aren't counted, often outweigh it.", "The gradient at Au1 and Au2 is less sure than the known error says. Those of linear gold(I) were 11 to 38% too small, and those of square-planar gold(III) up to 1.9 mm/s off, most of all where the measured one is near zero.", "At Ag1, Ag2 and Al, a coarser mesh of k-points may change the gradient by up to a quarter, or by 0.04 × 10²¹ V/m² where it is small.", "The remaining notes are on the crystal's structure and ground state.", "The crystal's structure is within 0.1 Å of space group P-3m1."]}, "run_times": {"this_property": ["r²SCAN single point with electric field gradients (9 atoms, 2,592 k-points): 35 s on 16 vCPUs (Intel Xeon).", "r²SCAN single point with electric field gradients on a coarser k-mesh as a check (9 atoms, 1,200 k-points): 53 s on 4 vCPUs (Intel Xeon).", "r²SCAN single point (9 atoms, 576 k-points): 25 s on 16 vCPUs (Intel Xeon).", "Together these used 20 vCPU-minutes."]}}